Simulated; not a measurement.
{"molecule": "PFBr", "what": "The cross section and rate for the ionisation of bromofluorophosphorus by electrons, with its polarisability, in the gas", "formula": "BrFP", "about": "Each species is calculated as one molecule in vacuum, in its lowest form found. Molecules are chosen to fill series, and some have never been made.", "series": ["The ions of MFBr, in the gas", "The ions of PBrX, in the gas", "The ions of PFX, in the gas", "The ions of PFₙBr, in the gas", "The ions of PF₂₋ₙBrₙ, in the gas", "The ions of PFBrₙ, in the gas"], "method": {"structure": "The lowest form found of the neutral, a doublet, from starts that the learned potential OrbMol-v2 proposed. It was relaxed in ωB97X-D3(BJ), in PySCF.", "cross_section": "The binary-encounter-Bethe (BEB) model of Kim and Rudd (Phys. Rev. A 50, 3954), a formula with no fitted constant, on the binding and kinetic energies of Hartree–Fock orbitals from PySCF 2.15.1. Those are in def2-TZVP. The level with the largest share (91%) of the orbital that ωB97X-D3(BJ)'s ion lacks is moved to ωB97M-V's vertical ionisation energy, as is any that lies above that, and the others keep Hartree–Fock's energies, which are often too deep. The rates depend strongly on those levels, so they're rougher than the peak. It's the total over all the ions that a collision gives, but leaves out excitation followed by autoionisation. Orbitals of like energies are listed together. Atoms beyond Ne have that basis uncontracted, and SBKJC core potentials, after Huo and Kim (Chem. Phys. Lett. 319, 576). Ionisation from those cores is left out.", "on_G₀W₀'s_levels": "The same sum, on ωB97X-D3(BJ)'s orbitals in that basis, with their binding energies from PySCF's G₀W₀ (density-fitted, by analytic continuation), and with no level moved. Each estimates a band of the photoelectron spectrum, without spin–orbit coupling, though beyond about 20 eV a real band often breaks up into satellites. Levels that DFT puts deeper than 40 eV only keep DFT's energies, and are marked so. A level's make-up is Löwdin's, in the free atoms' orbitals. Each spin has levels of its own, which only roughly stand for the ion's multiplets.", "dipole_and_polarisability": "ωB97M-V without its VV10 term, in PySCF, with all electrons in x2c-TZVPPall and diffuse functions. The polarisability is the electronic part alone, from the dipole in small static fields."}, "checks_against_measurements": ["On 13 measured peak cross sections of main-group molecules (etchants, CO2 and halides of Si, Ga, Ge and Sn), BEB on Hartree–Fock's levels is off by a mean of 1.54 Å² (20.6%), and it misses the limits that were set beforehand (20% in values, 50% in their differences, and 85% of those with the right sign). Its mean signed error is -9.8%, and its largest is 3.71 Å². Its differences between related molecules are 38% off, and 10 of the 11 that are clearly not zero have the right sign. On those 13, BEB on G₀W₀'s levels is off by 22.7%, and misses the limits too. On 7 more (alcohols, oxides of nitrogen and C2H2), which are too few to judge, the two are off by 12.5% and 20.6%, or 16.1% and 19.5% with a rough value for SiMe4.", "The rates, and the cross sections away from the peak, aren't checked.", "On 240 measured photoelectron bands up to 20 eV, of 50 small closed-shell molecules with no metal (matched in order), G₀W₀ is off by a mean of 0.24 eV (1.6%) and at most 1.0 eV, which passes the limit of 3% that was set beforehand. On 58 measured first bands of closed shells, many with heavy atoms, G₀W₀ is off by a mean of 0.15 eV (1.3%) and at most 0.5 eV, which passes the limit of 3% that was set beforehand. Radicals' aren't checked.", "On 16 measured polarisabilities (of hydrides, halides, three metallocenes and OsO4), ωB97M-V is off by a mean of 0.31 Å³ (3.6%), which passes the limit of 6% that was set beforehand, as do its trends. It had no case like this one, so this counts as unchecked."], "vertical_ionisation_energy_eV": {"ωB97M-V": 8.71, "PBE0-D3(BJ)": 8.9, "r²SCAN-D4": 8.84, "B2GP-PLYP-D3(BJ)": 8.77, "CCSD(T)": 8.75}, "Hartree–Fock_orbitals_[binding_eV,kinetic_eV,electrons]": [[9.7, 23.5, 1, "moved to the ionisation energy"], [11.6, 21.0, 1], [11.9, 20.2, 1], [12.0, 17.8, 1], [12.5, 23.0, 2], [13.2, 20.0, 1], [16.9, 32.8, 1], [17.9, 43.9, 1], [18.6, 78.9, 1], [19.2, 77.0, 2], [19.7, 78.1, 1], [22.4, 57.4, 1], [23.5, 46.8, 1], [29.1, 13.6, 2], [44.4, 100.8, 2], [716.4, 1013.4, 2]], "BEB_cross_section_Å²": {"10 eV": 0.144, "12 eV": 0.391, "15 eV": 1.48, "20 eV": 3.18, "30 eV": 5.57, "50 eV": 7.44, "70 eV": 7.78, "100 eV": 7.5, "200 eV": 5.9, "500 eV": 3.46, "1000 eV": 2.09}, "its_peak": {"eV": 70, "Å²": 7.78}, "BEB_rate_coefficient_for_Maxwellian_electrons_m³_per_s": {"kT = 2 eV": {"value": 2.7e-16, "with_the_methods'_highest_and_lowest_ionisation_energies": [2.5e-16, 2.7e-16]}, "kT = 3 eV": {"value": 2e-15, "with_the_methods'_highest_and_lowest_ionisation_energies": [1.9e-15, 2e-15]}, "kT = 5 eV": {"value": 1.2e-14, "with_the_methods'_highest_and_lowest_ionisation_energies": [1.1e-14, 1.2e-14]}, "kT = 10 eV": {"value": 5.7e-14, "with_the_methods'_highest_and_lowest_ionisation_energies": [5.7e-14, 5.7e-14]}}, "on_G₀W₀'s_levels": {"G₀W₀_levels_[binding_eV,kinetic_eV,electrons,make-up]": [[8.9, 25.8, 1, "69% P 3p, 22% Br 4p"], [11.4, 22.2, 2, "74% Br 4p"], [11.6, 19.2, 1, "90% Br 4p"], [11.9, 26.4, 1, "64% Br 4p"], [12.2, 29.0, 1, "50% Br 4p, 24% P 3p"], [12.3, 21.3, 1, "76% Br 4p"], [15.9, 47.0, 1, "42% F 2p, 22% Br 4p"], [16.4, 56.3, 1, "55% F 2p"], [16.4, 76.7, 1, "90% F 2p"], [16.9, 66.7, 2, "74% F 2p"], [17.0, 75.3, 1, "87% F 2p"], [20.3, 49.6, 1, "47% F 2p, 32% P 3s"], [20.8, 43.4, 1, "38% F 2p, 38% P 3s"], [25.2, 13.9, 2, "80% Br 4s"], [38.3, 100.3, 2, "85% F 2s"], [674.7, 1012.9, 2, "100% F 1s", "DFT's"]], "BEB_cross_section_Å²": {"10 eV": 0.104, "12 eV": 0.396, "15 eV": 1.58, "20 eV": 3.45, "30 eV": 6.07, "50 eV": 8.08, "70 eV": 8.44, "100 eV": 8.14, "200 eV": 6.4, "500 eV": 3.75, "1000 eV": 2.27}, "its_peak": {"eV": 70, "Å²": 8.44}, "BEB_rate_coefficient_for_Maxwellian_electrons_m³_per_s": {"kT = 2 eV": 2.6e-16, "kT = 3 eV": 2e-15, "kT = 5 eV": 1.3e-14, "kT = 10 eV": 6.2e-14}, "agreement": "Its first level, at 8.95 eV, is 3% above ωB97M-V's vertical ionisation energy without its spin–orbit shift. Its peak is 9% above that on Hartree–Fock's levels, and its rate at kT = 3 eV is 5% above theirs."}, "in_ωB97M-V": {"dipole_moment_D": 0.82, "mean_polarisability_Å³": 7.24}, "atoms_in_ωB97X-D3(BJ)_Å": "P 0.000 0.000 0.000; F 0.804 -1.264 0.546; Br -2.011 -0.465 0.727", "run_times": ["ωB97X-D3(BJ) relaxations of a neutral species, with its vibrations, and its single points in four functionals and with spin–orbit coupling, and its ions at that structure, its Hartree–Fock orbitals and its dipole in small fields, in PySCF (3 atoms): 183 s on 4 vCPUs (AMD EPYC).", "ωB97X-D3(BJ) single points of a neutral and its cation, with the neutral's Hartree–Fock orbitals and G0W0 levels, in PySCF (3 atoms): 24 s on 4 vCPUs (AMD EPYC)."]}